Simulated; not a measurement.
{"material": "amorphous SiO₂/largely crystalline HfO₂ with an oxide layer of 75% Ra and 25% Dy", "family": "dipole layers between amorphous silica and largely crystalline hafnia", "design": {"dopant": "Ra", "codopant": "Dy", "share": 25}, "added_cations_1e14_per_cm2": {"Dy": 1.81, "Ra": 5.44}, "method": "Learned potentials made this structure. NEP89 quenched the two films, and PET-MAD relaxed them, and then, with every mass set to 25 u, melted the middle of the stack at 5000 K, held it at 3200 K for 4.5 ps, cooled it to 1400 K in 9 ps and then to 100 K, and relaxed it. r²SCAN in our DFT code at 500 eV (PAW, Γ point, dipole correction) then relaxed it for up to 12 steps, towards 0.12 eV/Å. Atoms tagged 0 stayed where the potentials put them, and those tagged 2 moved as one body. The undoped stacks' and crystalline oxides' values were calculated beforehand in our DFT code, with the same PAW files. A threshold shift is the vacuum step of a blank, which is the same stack with a layer of HfO₂, less this stack's. The learned potential is poor for open 4f shells, so it melted Y in place of Dy, and only the DFT relaxation tells the two apart. There Dy is trivalent, with its 4f electrons held in the core, so their levels are left out of the gap.", "check_against_measurements": "This method missed its check: for six elements, differences between mean shifts were 0.32 V off, where 0.25 was allowed and predicting no change gives 0.44. That supports a large change's direction, and not its size. The other quantities are unchecked. Measured with Dy alone, in other stacks: about −0.25 V from a 1 nm cap, of which an unknown share reached the interface (Van Elshocht et al., Journal of Vacuum Science and Technology B 27, 209, 2009). No measured shift was compared for Ra.", "limits": "There is no silicon channel, gate metal or fixed charge, and the layer was put at the interface by hand. The potentials have no explicit long-range electrostatics. PET-MAD's energies favour large dipoles more than r²SCAN's do, so it probably exaggerates differences between layers. The slab's free faces can set its gap. The melt's height is fixed by an assumed volume for each oxide, which the added thickness mostly repeats.", "note": "This is one small glass. Its step scatters from glass to glass by 0.6 to 1.2 V, depending on the layer, so only the mean of many is a prediction. A state's shares are as our DFT code divides it among the atoms, and another division would give other shares.", "caution": "Some of these results are doubtful; see the notes after them.", "zero_of_the_shifts": "The blank only adds HfO₂ to HfO₂, which should shift nothing, yet its vacuum step lies 0.26 ± 0.05 V from that of the stack with no layer, for an unknown cause. So the zero of these shifts is unsure by about that much, and those from the blank were mostly more negative than the measured ones.", "threshold_shift_of_all_cells_V": {"mean": -1.025, "standard_error": 0.08, "cells": 124, "mean_from_the_stack_with_no_layer": -0.768}, "r2SCAN": {"vacuum_step_hafnia_less_silica_eV": -0.165, "slab_gap_eV": 3.325, "highest_filled_state_shares": {"O": 0.95, "Si": 0.0, "Hf": 0.04, "Dy": 0.0, "Ra": 0.0}, "lowest_empty_state_shares": {"O": 0.53, "Si": 0.02, "Hf": 0.02, "Dy": 0.17, "Ra": 0.26}, "threshold_shift_V": -1.174, "largest_force_left_eV_per_angstrom": 0.096, "dopants": {"Dy": {"effective_coordination_number": 4.21, "oxygen_bond_angstrom": 2.174, "share_of_its_oxygens_on_Si": 0.67, "share_of_its_oxygens_on_Hf": 0.33}, "Ra": {"effective_coordination_number": 5.31, "oxygen_bond_angstrom": 2.756, "share_of_its_oxygens_on_Si": 0.38, "share_of_its_oxygens_on_Hf": 0.62}}, "Si_O_Si_bridges": 44, "oxygens_on_one_Si": 8, "O_O_bonds": 0}, "structure_from_the_learned_potentials": {"cell_angstrom": [10.5, 10.5, 30.0], "elements": "O Si O O O O Si O O O Si O O O Si O O Si O Si O Si O O O Si O Si Si O Si Si O O O O Si O O O O O Si O O O O O Si Si Si Si O O O O O O O O Si O O Si Si Si O O Si O Si O Hf O O O Hf Hf Hf O O O Hf Hf O O O Hf Hf O O Hf O O O O Hf O O Hf Hf Hf O O O O O O Hf O Hf O O O O O Hf O Hf Hf O Hf O Hf O O O O O O Hf O Hf O O O O O Hf Hf O O O O Dy Ra O Ra O O O O O Ra Ra Ra Dy O O O Ra", "tags": "10101111011001011011101010001011110111000010000100101010010000010110110022222221112212211212111112211222112221112121212121212121221122121211121111111111111111111", "positions_angstrom": [[8.312, 2.415, 13.68], [9.276, 6.598, 8.8], [1.752, 10.421, 10.689], [2.996, 5.014, 5.083], [8.182, 2.126, 10.998], [9.581, 8.392, 11.631], [10.321, 7.406, 12.681], [10.023, 0.324, 12.217], [1.563, 6.036, 6.814], [8.524, 6.232, 10.208], [0.396, 0.779, 10.891], [9.256, 2.443, 7.368], [2.486, 1.594, 8.808], [7.91, 9.482, 13.37], [8.118, 1.306, 7.257], [9.827, 0.696, 9.655], [2.024, 4.885, 13.334], [5.619, 5.34, 8.354], [4.089, 1.283, 10.854], [3.051, 0.488, 9.858], [5.991, 6.221, 12.456], [3.418, 9.474, 7.337], [2.002, 4.638, 10.65], [8.483, 7.932, 8.282], [8.097, 2.115, 16.302], [4.455, 5.193, 5.786], [5.246, 6.572, 5.424], [1.819, 4.564, 6.151], [8.58, 3.156, 15.158], [4.248, 5.209, 7.444], [4.455, 2.316, 12.072], [0.768, 3.69, 10.266], [1.074, 6.83, 11.881], [9.987, 4.329, 11.021], [0.328, 7.123, 8.747], [3.599, 6.346, 11.685], [8.781, 9.725, 12.046], [4.557, 3.952, 11.826], [0.644, 3.569, 8.655], [4.739, 2.2, 7.5], [10.146, 8.079, 6.373], [4.772, 8.794, 6.762], [8.759, 5.246, 11.457], [6.522, 4.073, 7.835], [7.016, 1.912, 6.223], [3.622, 9.763, 8.94], [6.17, 6.789, 7.882], [7.777, 10.099, 10.814], [5.922, 2.996, 6.744], [5.887, 7.631, 6.509], [8.218, 0.904, 9.964], [8.675, 8.676, 6.856], [3.454, 2.132, 13.309], [8.685, 10.321, 6.905], [0.924, 2.299, 11.108], [0.257, 4.085, 6.048], [2.465, 3.141, 6.672], [7.556, 4.296, 11.981], [2.119, 8.528, 7.19], [7.323, 1.287, 8.672], [10.026, 3.853, 7.501], [3.101, 0.407, 6.604], [5.366, 3.873, 5.484], [4.968, 5.509, 11.438], [0.922, 7.451, 7.253], [7.5, 2.702, 12.316], [6.023, 2.072, 12.522], [9.201, 5.213, 7.902], [2.166, 5.65, 11.916], [5.451, 5.405, 9.926], [3.167, 1.871, 7.352], [7.318, 8.254, 6.019], [9.67, 2.382, 23.387], [8.315, 9.385, 24.848], [3.065, 5.881, 24.857], [8.315, 5.881, 24.849], [9.683, 5.88, 23.38], [7.014, 4.129, 24.486], [9.683, 9.383, 23.379], [9.41, 5.968, 21.285], [2.955, 3.614, 16.07], [9.321, 7.525, 19.16], [1.768, 7.631, 24.487], [7.02, 7.632, 24.479], [3.864, 4.38, 19.115], [8.257, 0.645, 22.897], [5.865, 2.384, 24.915], [2.997, 5.123, 17.341], [8.013, 7.597, 20.772], [3.007, 4.124, 22.906], [10.243, 3.271, 15.231], [1.76, 0.633, 24.494], [2.346, 6.568, 16.233], [1.344, 7.547, 19.236], [4.148, 5.918, 21.23], [6.934, 9.499, 20.635], [5.437, 5.804, 19.584], [0.613, 2.382, 24.917], [5.536, 4.129, 23.102], [5.315, 9.222, 19.513], [0.114, 5.906, 19.654], [4.431, 5.882, 23.385], [0.287, 4.129, 23.104], [5.875, 5.887, 24.907], [6.605, 7.47, 19.05], [9.392, 2.384, 21.256], [3.019, 7.634, 22.903], [5.535, 0.636, 23.103], [4.419, 2.383, 23.394], [1.219, 4.882, 18.214], [3.042, 0.737, 20.772], [1.857, 2.336, 20.248], [5.876, 9.38, 24.909], [0.566, 9.726, 17.453], [5.546, 7.633, 23.091], [5.62, 9.317, 17.427], [7.014, 0.634, 24.486], [7.039, 2.131, 20.315], [4.43, 9.383, 23.387], [0.049, 9.228, 19.332], [3.056, 2.384, 24.875], [2.729, 7.584, 20.78], [8.258, 4.123, 22.898], [2.878, 3.991, 20.826], [0.624, 5.885, 24.911], [1.656, 5.692, 20.939], [3.064, 9.385, 24.859], [4.174, 2.432, 21.305], [0.287, 0.636, 23.104], [3.006, 0.645, 22.908], [6.28, 7.528, 16.907], [6.895, 5.895, 21.058], [1.762, 4.129, 24.493], [8.307, 2.384, 24.866], [4.122, 9.305, 21.246], [0.298, 7.632, 23.094], [7.822, 4.585, 15.213], [8.27, 7.634, 22.893], [8.283, 0.686, 20.814], [7.992, 4.021, 20.69], [9.457, 9.278, 21.22], [0.623, 9.379, 24.91], [4.204, 0.395, 19.152], [9.181, 0.3, 19.055], [1.795, 3.072, 14.305], [5.166, 4.737, 14.645], [9.132, 6.179, 12.784], [9.092, 10.162, 15.744], [5.067, 5.879, 17.341], [6.667, 4.353, 19.126], [1.678, 9.744, 20.429], [5.506, 7.389, 15.075], [4.028, 7.626, 19.237], [5.948, 2.254, 17.988], [0.162, 2.362, 18.273], [2.882, 8.932, 16.689], [7.2, 7.454, 13.779], [9.337, 4.358, 19.232], [8.004, 7.711, 15.941], [10.493, 7.955, 14.154], [10.187, 6.101, 16.019]]}, "structure_after_r2SCAN": {"cell_angstrom": [10.5, 10.5, 30.0], "elements": "O Si O O O O Si O O O Si O O O Si O O Si O Si O Si O O O Si O Si Si O Si Si O O O O Si O O O O O Si O O O O O Si Si Si Si O O O O O O O O Si O O Si Si Si O O Si O Si O Hf O O O Hf Hf Hf O O O Hf Hf O O O Hf Hf O O Hf O O O O Hf O O Hf Hf Hf O O O O O O Hf O Hf O O O O O Hf O Hf Hf O Hf O Hf O O O O O O Hf O Hf O O O O O Hf Hf O O O O Dy Ra O Ra O O O O O Ra Ra Ra Dy O O O Ra", "tags": "10101111011001011011101010001011110111000010000100101010010000010110110022222221112212211212111112211222112221112121212121212121221122121211121111111111111111111", "positions_angstrom": [[8.369, 2.256, 13.63], [9.276, 6.598, 8.8], [1.746, 10.396, 10.673], [2.996, 5.014, 5.083], [8.19, 2.091, 10.959], [9.615, 8.338, 11.585], [10.329, 7.363, 12.672], [9.996, 0.254, 12.18], [1.563, 6.036, 6.814], [8.515, 6.2, 10.192], [0.367, 0.725, 10.876], [9.256, 2.443, 7.368], [2.486, 1.594, 8.808], [7.903, 9.344, 13.347], [8.118, 1.306, 7.257], [9.822, 0.639, 9.613], [2.062, 4.796, 13.318], [5.619, 5.34, 8.354], [4.117, 1.233, 10.828], [3.042, 0.478, 9.861], [5.993, 6.107, 12.457], [3.418, 9.474, 7.337], [2.011, 4.58, 10.638], [8.483, 7.932, 8.282], [8.178, 1.818, 16.26], [4.455, 5.193, 5.786], [5.246, 6.572, 5.424], [1.819, 4.564, 6.151], [8.669, 2.888, 15.156], [4.248, 5.209, 7.444], [4.486, 2.249, 12.062], [0.76, 3.658, 10.271], [1.07, 6.748, 11.871], [9.983, 4.311, 10.999], [0.328, 7.123, 8.747], [3.6, 6.289, 11.643], [8.767, 9.634, 12.036], [4.545, 3.87, 11.779], [0.644, 3.569, 8.655], [4.739, 2.2, 7.5], [10.146, 8.079, 6.373], [4.772, 8.794, 6.762], [8.754, 5.215, 11.459], [6.522, 4.073, 7.835], [7.016, 1.912, 6.223], [3.622, 9.763, 8.94], [6.17, 6.789, 7.882], [7.773, 10.046, 10.795], [5.922, 2.996, 6.744], [5.887, 7.631, 6.509], [8.22, 0.852, 9.96], [8.675, 8.676, 6.856], [3.511, 2.005, 13.303], [8.685, 10.321, 6.905], [0.889, 2.248, 11.071], [0.257, 4.085, 6.048], [2.465, 3.141, 6.672], [7.584, 4.233, 11.993], [2.119, 8.528, 7.19], [7.323, 1.287, 8.672], [10.026, 3.853, 7.501], [3.101, 0.407, 6.604], [5.366, 3.873, 5.484], [4.962, 5.433, 11.445], [0.922, 7.451, 7.253], [7.547, 2.635, 12.314], [6.052, 2.03, 12.51], [9.201, 5.213, 7.902], [2.179, 5.583, 11.92], [5.446, 5.378, 9.917], [3.167, 1.871, 7.352], [7.318, 8.254, 6.019], [9.672, 1.863, 23.368], [8.317, 8.866, 24.828], [3.066, 5.362, 24.838], [8.316, 5.362, 24.83], [9.684, 5.361, 23.361], [7.015, 3.61, 24.467], [9.684, 8.864, 23.359], [9.461, 5.515, 21.274], [3.082, 3.335, 16.027], [9.375, 7.025, 19.092], [1.77, 7.112, 24.468], [7.022, 7.113, 24.459], [3.88, 3.936, 19.073], [8.258, 0.126, 22.878], [5.867, 1.864, 24.896], [3.016, 4.808, 17.351], [8.07, 7.105, 20.732], [3.008, 3.605, 22.887], [10.332, 2.988, 15.208], [1.762, 0.114, 24.475], [2.429, 6.244, 16.223], [1.385, 7.036, 19.289], [4.195, 5.404, 21.214], [6.956, 9.007, 20.618], [5.496, 5.314, 19.554], [0.614, 1.863, 24.898], [5.537, 3.61, 23.083], [5.316, 8.748, 19.512], [0.141, 5.395, 19.638], [4.432, 5.363, 23.366], [0.288, 3.61, 23.085], [5.876, 5.368, 24.888], [6.648, 7.004, 19.036], [9.398, 1.861, 21.249], [3.021, 7.115, 22.884], [5.536, 0.117, 23.083], [4.42, 1.864, 23.375], [1.18, 4.479, 18.073], [3.018, 0.249, 20.746], [1.903, 1.854, 20.151], [5.878, 8.861, 24.889], [0.726, 9.261, 17.44], [5.547, 7.114, 23.072], [5.671, 8.919, 17.443], [7.015, 0.115, 24.467], [7.08, 1.58, 20.216], [4.432, 8.864, 23.367], [0.141, 8.733, 19.279], [3.058, 1.866, 24.856], [2.777, 7.071, 20.756], [8.259, 3.604, 22.879], [2.928, 3.472, 20.794], [0.625, 5.366, 24.892], [1.689, 5.125, 20.898], [3.066, 8.866, 24.84], [4.193, 1.915, 21.295], [0.288, 0.117, 23.084], [3.007, 0.126, 22.889], [6.321, 7.135, 16.922], [6.946, 5.396, 21.018], [1.764, 3.61, 24.474], [8.309, 1.864, 24.847], [4.144, 8.79, 21.236], [0.299, 7.113, 23.075], [7.952, 4.332, 15.232], [8.272, 7.115, 22.874], [8.33, 0.167, 20.76], [7.991, 3.466, 20.65], [9.484, 8.755, 21.192], [0.624, 8.86, 24.891], [4.192, -0.094, 19.148], [9.245, -0.223, 19.005], [1.858, 2.982, 14.311], [5.288, 4.442, 14.672], [9.129, 6.148, 12.773], [9.15, 9.828, 15.86], [5.143, 5.451, 17.296], [6.664, 3.821, 19.11], [1.689, 9.239, 20.478], [5.472, 7.178, 15.104], [4.069, 7.124, 19.211], [5.797, 1.795, 17.96], [0.13, 1.94, 18.139], [3.037, 8.636, 16.36], [7.166, 7.335, 13.812], [9.356, 3.848, 19.259], [7.996, 7.391, 15.9], [10.541, 7.921, 14.131], [10.233, 5.873, 15.989]]}, "notes_on_the_results": {"known_limit": "Where our DFT code holds a lanthanide's 4f shell in the core, it uses pslibrary's PAW files with an added f projector. That projector was set by agreement with VASP, so a repeat in VASP isn't wholly independent. "}, "run_times": ["melt and quench of 2 cells with the learned potential PET-MAD, 64 runs (161 atoms): 2,037 to 5,938 s each on 4 vCPUs (AMD EPYC, Intel Xeon).", "r²SCAN relaxation in our DFT code, 127 runs (161 atoms): 320 to 2,757 s each on 16 vCPUs (AMD EPYC, Intel Xeon).", "HSE06 single point in our DFT code, 4 runs (161 atoms): 553 to 1,303 s each on 16 vCPUs (AMD EPYC, Intel Xeon)."]}